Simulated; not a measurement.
{"formula": "GeVSe3", "space_group": "P-1", "property": "refractive index and optical absorption", "method": {"name": "r²SCAN+rVV10 by independent particles, moved to HSE06's gap, without excitons, local fields, phonons or spin–orbit coupling", "program": "dft", "known_error": "We have no test on magnets, and in our tests on 54 other crystals with direct gaps over 1.2 eV, it missed the refractive index measured below the gap by 3% on average."}, "notes": ["HSE06 can open a false gap in a magnetic chalcogenide, pnictide or intermetallic compound of V, Cr, Fe, Co or Ni that is really a metal, or make a real gap far too wide: in one of our tests three times the measured one.", "The onsets share the error of HSE06's gap. In our tests on 44 magnetic insulators of 3d metals, HSE06 missed the measured gap, mostly an edge of absorption, by 0.7 eV on average, and was usually too wide.", "The remaining notes are on the crystal's structure and ground state.", "The crystal's structure is within 0.1 Å of space group R-3.", "Without a U, the gap in r²SCAN+rVV10 of a compound with moments on an open d shell can be several times too narrow.", "r²SCAN+rVV10 can choose the wrong magnetic order, or give one to a crystal that really has none."], "caution": "Some of these results are doubtful; see the notes after them.", "values": {"refractive_index_at_long_wavelengths": 3.01, "electronic_permittivity": 9.08, "refractive_index_at_589_nm": 3.61, "refractive_index_at_589_nm_by_polarisation": {"at 51° from a": 3.45, "at 23° from b": 3.69, "nearly perpendicular to the ab plane": 3.78}, "birefringence_at_long_wavelengths": 0.44, "birefringence_at_589_nm": 0.328, "abbe_number": null, "onset_of_direct_absorption_at_1_per_μm_eV": 1.81, "onset_above_band_gap_eV": 0.0, "onset_of_direct_absorption_at_10_per_μm_eV": 1.99, "direct_absorption_at_589_nm_per_μm": 21, "efficiency_of_an_ideal_solar_cell_0.5_μm_thick_by_direct_absorption_percent": 27.0}, "structure": {"cell": {"a": 6.375, "b": 6.377, "c": 7.408, "alpha": 64.6, "beta": 64.39, "gamma": 60.05}, "sites": [["Ge", "2i", 0.061, 0.0609, 0.3174], ["V", "2i", 0.3339, 0.3341, 0.4981], ["Se", "2i", 0.0829, 0.4494, 0.2478], ["Se", "2i", 0.2799, 0.9172, 0.7521], ["Se", "2i", 0.4491, 0.721, 0.2472]], "relaxed_in": "r²SCAN+rVV10", "starting_structure": "a calculated one from the Alexandria database"}, "ground_state": {"method": "r²SCAN+rVV10", "program": "dft", "energy_above_hull_meV_per_atom": 23, "magnetic_order": "antiferromagnetic"}, "notes_on_the_results": {"notes": ["Every transition is moved up by 1.15 eV, which makes the least direct gap 1.81 eV, as in HSE06. That is also its band gap.", "The transition across r²SCAN+rVV10's least direct gap is weak: its Kane energy 2|p|²/m is 0.06 eV, as a mean over polarisations. The first transition at that point whose mean Kane energy is 1 eV or more lies 1.44 eV higher.", "The polarisations' onsets lie close together: their spread, from where one reaches 1 per μm to where all do, is 0.07 eV.", "Up to 9 eV, the mean ε₂, smoothed by 0.1 eV, has peaks of 6.4 at 2.2 eV, 13 at 4.8 eV and 8.9 at 7.5 eV.", "Light of 589 nm lies above the direct gap, so the index there is the real part of a complex one, which we haven't tested and which can change fast with the wavelength. The mean index doesn't rise from 656 nm to 486, where it is 3.61 and 3.00, so it has no Abbe number.", "Sunlight (AM1.5G) offers 19.4 mA/cm² above the band gap of 1.81 eV, of which a film 500 nm thick on a mirror, with no reflection at its front, absorbs 19.4. With only the radiative loss of a perfect absorber with that gap, a film's efficiency would be 27.0%. That is as uncertain as the absorption near the edge.", "The shift exceeds the gap that it corrects, so the strength of the absorption near the edge is uncertain. Where that absorption is strong, the index is uncertain too, even at long wavelengths. In a magnet one shift for all transitions is crude, and those within an ion's own shell, which colour many such crystals, are missing. Local fields would lower the index and the absorption most for light polarised perpendicular to its layers. In our tests on four layered semiconductors, that index less the one within the layers was 0.2 to 0.6 too high, so a large birefringence may be half the real one, and a small one many times too small or of the wrong sign."]}, "run_times": {"this_property": ["HSE06 single point with band energies (20 atoms, 18 k-points, bands at 9 k-points, spin-polarised): 2.0 min on 16 vCPUs (AMD EPYC).", "r²SCAN+rVV10 single point with independent-particle optics (20 atoms, 90 k-points, 255 bands, k·p interpolation between the k-points, spin-polarised): 2.3 min on 16 vCPUs (AMD EPYC).", "r²SCAN+rVV10 single point with independent-particle optics (20 atoms, 90 k-points, 1 k-point for the optics, 49 empty bands, spin-polarised): 89 s on 16 vCPUs (AMD EPYC).", "Together these used 93 vCPU-minutes."]}}